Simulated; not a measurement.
{"formula": "Ba4CeMn3O12", "space_group": "R-3m", "property": "electronic permittivity and Born charges", "method": {"name": "HSE06 perturbation theory, with the ions held, on the structure from r²SCAN+U (U = 1 eV on Ce and 1.7 eV on Mn), in its magnetic order and averaged over that order's domains", "program": "dft", "known_error": "In our tests of HSE06 on 15 magnetic insulators, beside four in which it gave no value or didn't finish, the electronic permittivity was typically 6% from the measured one, and no crystal's mean error was much over 10%, except in two compounds of Eu, whose values were 20 and 51% too high."}, "notes": ["The indices and the reflectance, at normal incidence, hold well below the gap and above the vibrations, and the polarisability is by Clausius and Mossotti's relation. A single permittivity is a mean over directions, and the single index and the reflectance follow from the mean electronic permittivity. The principal indices are listed lowest first, and the birefringence is their spread.", "Tensors have x along a and y in the plane of a and b, and a Born tensor is that of the atom at its site's listed position, with a row for each direction of the field. An element's sites are numbered in the structure's order.", "The structure's stability wasn't tested in HSE06.", "The remaining notes are on the crystal's structure and ground state.", "In our tests on oxides, the gap in r²SCAN with a U missed measured ones by 0.5 eV on average, and was about as often too wide as too narrow.", "r²SCAN+U can choose the wrong magnetic order, or give one to a crystal that really has none."], "caution": "Some of these results are doubtful; see the notes after them.", "structure": {"cell": {"a": 5.815, "c": 28.768}, "sites": [["Ba", "6c", 0, 0, 0.1311], ["Ba", "6c", 0, 0, 0.2816], ["Ce", "3a", 0, 0, 0], ["Mn", "3b", 0, 0, 0.5], ["Mn", "6c", 0, 0, 0.4133], ["O", "18h", 0.1463, 0.8537, 0.4581], ["O", "18h", 0.1558, 0.8442, 0.6218]], "relaxed_in": "r²SCAN+U (U = 1 eV on Ce and 1.7 eV on Mn)", "starting_structure": "a measured one from the Crystallography Open Database"}, "values": {"electronic_permittivity": 5.0, "refractive_index": 2.24, "principal_refractive_indices": [2.166, 2.166, 2.367], "birefringence": 0.201, "reflectance_below_the_gap": 0.146, "electronic_polarisability_Å3_per_formula_unit": 38.3, "electronic_permittivity_tensor": [[4.69, 0, 0], [0, 4.69, 0], [0, 0, 5.6]], "born_charges_e": [{"site": "Ba1", "mean": 2.85, "tensor": [[3.03, 0, 0], [0, 3.03, 0], [0, 0, 2.48]]}, {"site": "Ba2", "mean": 2.92, "tensor": [[3.01, 0, 0], [0, 3.01, 0], [0, 0, 2.74]]}, {"site": "Ce", "mean": 6.72, "tensor": [[6.49, 0, 0], [0, 6.49, 0], [0, 0, 7.18]]}, {"site": "Mn1", "mean": 3.38, "tensor": [[2.08, 0, 0], [0, 2.08, 0], [0, 0, 6.0]]}, {"site": "Mn2", "mean": 4.47, "tensor": [[3.87, 0, 0], [0, 3.87, 0], [0, 0, 5.67]]}, {"site": "O1", "mean": -2.27, "tensor": [[-2.28, 0.54, -0.03], [0.54, -1.66, 0.02], [0.12, -0.07, -2.89]]}, {"site": "O2", "mean": -2.82, "tensor": [[-3.35, 1.02, -1.51], [1.02, -2.18, 0.87], [-1.71, 0.98, -2.94]]}]}, "ground_state": {"method": "r²SCAN+U", "program": "dft", "energy_above_hull_meV_per_atom": 0, "magnetic_order": "antiferromagnetic"}, "notes_on_the_results": {"notes": ["The field's k-mesh was a little too coarse. So HSE06's response is corrected by half of the change that PBEsol+U shows from that mesh to a converged one, since HSE06's electronic permittivity changed by about that share in our tests. Uncorrected, the mean electronic permittivity is 4.96."]}, "run_times": {"this_property": ["HSE06 single point (40 atoms, 9 k-points, spin-polarised): 8.2 min on 16 vCPUs (Intel Xeon).", "HSE06 DFPT permittivity and Born charges with their ground state (40 atoms, 9 k-points, spin-polarised): 48 min on 32 vCPUs (AMD EPYC).", "PBEsol+U single point (40 atoms, 16 k-points, spin-polarised): 85 s on 4 vCPUs (AMD EPYC).", "PBEsol+U single point (40 atoms, 80 k-points, spin-polarised): 1.9 min on 16 vCPUs (Intel Xeon).", "PBEsol+U single point with band energies, 2 runs (40 atoms, 80 k-points, spin-polarised): 4.5 min (bands at 53 k-points) and 5.9 min (bands at 40 k-points) on 16 vCPUs.", "PBEsol+U DFPT permittivity and Born charges with their ground state (40 atoms, 9 k-points, spin-polarised): 88 min on 4 vCPUs (AMD EPYC 7R43).", "PBEsol+U DFPT permittivity and Born charges with their ground state (40 atoms, 36 k-points, 48-point k-mesh for the field's response in a reduced basis, spin-polarised): 15 min on 32 vCPUs (Intel Xeon).", "Together these used 45 vCPU-hours."]}}